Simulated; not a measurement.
{"formula": "Ca2YbNbO6", "space_group": "Pc", "property": "magnetic ground state among collinear orders", "method": {"name": "r²SCAN", "program": "dft", "known_error": "On compounds of Ce, Yb and the actinides in our tests, it told rightly whether a magnet has a net moment or is an antiferromagnet in 29 of 41, and gave moments to 30 of 43 that have no magnetic order. Its competing phases and elements may have used any of our builds. Put on one zero, their energies agreed within 0.13 meV per atom in nine of ten, but about one magnetic run in fifty ended in another state."}, "notes": ["The moments are spins alone, and a site's is that within a sphere whose radius is about 0.4 of its atom's shortest bond.", "The values with spin–orbit coupling rest on a further run, with no atom moved and the spins started along c. All the others leave it out.", "r²SCAN binds trivalent Yb too weakly, by about 0.6 eV for each Yb atom beyond its usual error, and divalent YbCl₂ by 0.4, in our tests against measurement. It also puts Yb's filled 4f levels too high, which narrows the gap of a compound of divalent Yb or closes it.", "Beside the open 4f shell of trivalent Ce, Eu or Yb, the gap in r²SCAN usually opens at the 4f levels, and was 4 to 8 times too narrow in our tests on five oxides.", "With spin–orbit coupling a gap in r²SCAN is usually too narrow, so it needn't be nearer the real one than the gap without."], "caution": "Some of these results are doubtful; see the notes after them.", "structure": {"cell": {"a": 5.531, "b": 5.8, "c": 9.739, "beta": 123.97}, "sites": [["Ca", "2a", 0, 0.2003, 0], ["Ca", "2a", 0.2343, 0.256, 0.7483], ["Yb", "2a", 0.4549, 0.2993, 0.4786], ["Nb", "2a", 0.7411, 0.2375, 0.2555], ["O", "2a", 0.0197, 0.5011, 0.3492], ["O", "2a", 0.1002, 0.0557, 0.3265], ["O", "2a", 0.3973, 0.394, 0.2234], ["O", "2a", 0.5294, 0.0683, 0.6828], ["O", "2a", 0.6288, 0.3283, 0.033], ["O", "2a", 0.8326, 0.1736, 0.4882]], "relaxed_in": "r²SCAN", "starting_structure": "a guess, made by putting other elements into another crystal's structure, and relaxing or resizing it with learned potentials"}, "values": {"magnetic_order": "ferromagnetic", "kind_of_order_is_decided_in_this_method": false, "net_moment_μB_per_formula_unit": 1.0, "magnetisation_T": 0.09, "site_moments_μB": {"Yb": 0.93}, "with_spin_orbit": {"sizes_of_spin_moments_μB": {"Yb": 0.85}, "net_spin_moment_μB_per_formula_unit": 0.92}, "without_it_on_the_same_k_points": {"sizes_of_spin_moments_μB": {"Yb": 0.93}, "net_spin_moment_μB_per_formula_unit": 1.0}, "list_of_orders": [{"order": "parallel spins", "energy_meV_per_magnetic_atom": 0}, {"order": "spins opposed in none of the Yb–Yb pairs at 5.40 Å, none at 5.44 Å and all at 5.80 Å", "energy_meV_per_magnetic_atom": 0.0}, {"order": "spins opposed in half of the Yb–Yb pairs at 5.40 Å, half at 5.44 Å and all at 5.80 Å", "energy_meV_per_magnetic_atom": 0.1}, {"order": "spins opposed in half of the Yb–Yb pairs at 5.40 Å, half at 5.44 Å and none at 5.80 Å", "energy_meV_per_magnetic_atom": 0.1}, {"order": "spins opposed in all of the Yb–Yb pairs at 5.40 Å, all at 5.44 Å and all at 5.80 Å", "energy_meV_per_magnetic_atom": 0.2}]}, "ground_state": {"method": "r²SCAN", "program": "dft", "energy_above_hull_meV_per_atom": 36}, "notes_on_the_results": {"notes": ["By their coarse meshes of k-points, the list's energies can be several meV off.", "The lowest orders that were compared lie within 1 meV per magnetic atom of each other, so in this method the crystal would order only below about 10 K, if at all, unless other pairs of spins couple more strongly.", "The magnetic order is undecided, since the lowest states are too close to rank with confidence. One of them has opposed spins and no net moment, and the values are for another.", "This is the lowest state found from 13 collinear starts. The list's distances and energies, per Yb, are from rougher runs with fewer k-points, on the structure relaxed from parallel spins. In the rougher runs, an opposed order at +0.2 meV per Yb has a gap in r²SCAN that is 0.07 eV wider than parallel spins'. The list leaves out further states, from +0.2 up."]}}